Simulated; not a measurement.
{"formula": "TlCu(SO4)(OH)", "space_group": "P2_1/m", "property": "band gap", "method": {"name": "HSE06, without phonons or spin–orbit coupling, but for the values that name the coupling", "program": "dft", "known_error": "In our tests on nine magnetic oxides of copper, HSE06's gap was always wider than the measured one, by 1.4 eV on average."}, "notes": ["Whether the gap is direct is judged in the zone of the magnetic cell, which is twice as large as the crystal's primitive cell and folds its bands.", "Excitations within a partly filled d shell can absorb light far below this gap.", "That is with the moments along c, and is only an estimate, since a magnet's band edges may be other states in the two methods.", "The remaining notes are on the crystal's structure and ground state.", "r²SCAN+rVV10 can choose the wrong magnetic order, or give one to a crystal that really has none."], "values": {"band_gap_eV": 3.89, "gap_type": "indirect", "least_direct_gap_eV": 3.94, "band_gap_with_spin_orbit_eV": 3.88, "sizes_of_the_largest_moments_within_atomic_spheres_μB": {"Cu": 0.77}}, "structure": {"cell": {"a": 4.442, "b": 5.809, "c": 8.77, "beta": 95.22}, "sites": [["Tl", "2e", 0.114, 0.25, 0.3963], ["Cu", "2a", 0, 0, 0], ["H", "2e", 0.4086, 0.25, 0.1072], ["S", "2e", 0.4864, 0.25, 0.7747], ["O", "2e", 0.1902, 0.25, 0.109], ["O", "2e", 0.6579, 0.25, 0.6396], ["O", "2e", 0.7094, 0.25, 0.9206], ["O", "4f", 0.3039, 0.0396, 0.783]], "relaxed_in": "r²SCAN+rVV10", "starting_structure": "a measured one from the Crystallography Open Database"}, "ground_state": {"method": "r²SCAN+rVV10", "program": "dft", "energy_above_hull_meV_per_atom": 0, "band_gap_eV": 1.6, "band_gap_with_spin_orbit_eV": 1.58, "magnetic_order": "antiferromagnetic", "kind_of_order_is_decided_in_this_method": false}, "notes_on_the_results": {"notes": ["The gap with spin–orbit coupling is HSE06's, less the 0.01 eV that the coupling takes from the gap in r²SCAN+rVV10 on this structure."]}, "run_times": {"this_property": ["HSE06 single point with band energies (36 atoms, 20 k-points, bands at 8 k-points, spin-polarised): 3.1 min on 16 vCPUs (AMD EPYC)."]}}